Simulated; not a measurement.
{"formula": "CsF", "space_group": "Fm-3m", "property": "relaxed structure and ground state", "method": {"name": "revPBE", "program": "dft", "in_general": "The crystal is relaxed with density functional theory in a plane-wave PAW code, using revPBE, a GGA functional, with spin. DFT starts from a learned potential's guess (PET-MAD or PET-OMat) where that lies near the starting structure, and from the starting structure too where the guess goes far. A few collinear magnetic orders are tried wherever a moment survives, and the relaxation keeps the starting symmetry unless such an order lowers it. All this is at 0 K, for perfectly ordered crystals, without zero-point energy, spin–orbit coupling, a Hubbard U or long-range dispersion forces."}, "values": {"volume_Å3_per_atom": 31.03, "density_g_per_cm3": 4.07, "formation_energy_eV_per_atom": -2.537, "band_gap_eV": 5.27, "least_direct_gap_eV": 5.46, "magnetic_order": "none"}, "structure": {"cell": {"a": 6.284}, "sites": [["Cs", "4a", 0, 0, 0], ["F", "4b", 0.5, 0.5, 0.5]], "relaxed_in": "revPBE", "starting_structure": "a measured one from the Crystallography Open Database", "before_relaxation": {"space_group": "Fm-3m", "cell": {"a": 6.008}, "sites": [["Cs", "4a", 0, 0, 0], ["F", "4b", 0.5, 0.5, 0.5]]}}, "measured": ["Measured at an unlisted temperature: a = 6.008 Å (Wyckoff, Crystal Structures, volume 1, 1963; COD 9008621). The relaxed volume is 14.4% larger."], "notes_on_the_results": {"notes": ["Relaxed CsF: space group Fm-3m, 2 atoms in the primitive cell, 31.03 Å³ per atom, 4.07 g/cm³", "Neighbours: Cs has 6 F at 3.14 Å [CsF₆ octahedron]. F has 6 Cs at 3.14 Å.", "Formation energy: −2.537 eV per atom, from bcc Cs (space group Im-3m) and F₂ molecules.", "Magnetism: no moments survive from a start with parallel spins.", "Band gap (revPBE): 5.27 eV, indirect, from X to Γ. The least direct gap is 5.46 eV, at Γ."]}, "run_times": {"this_calculation": ["revPBE single point, 2 runs (2 atoms): 1 s (6×6×6 k-mesh, spin-polarised) and 1 s (9×9×9 k-mesh) on 4 vCPUs (Intel Xeon).", "revPBE relaxation (2 atoms, 6×6×6 k-mesh, 3 steps): 9 s on 4 vCPUs (Intel Xeon).", "revPBE single point with band energies, 2 runs (2 atoms, 5×5×5 k-mesh): 1 s (bands at 6 k-points) and 2 s (bands at 46 k-points) on 4 vCPUs (Intel Xeon).", "Together these used 56 vCPU-seconds."]}}